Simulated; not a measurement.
{"material": "amorphous Zr₀.₈Nb₀.₂O₂.₁ on GaN", "family": "amorphous insulators on GaN and silicon carbide", "design": {"channel": "GaN", "host": "Zr", "guest": "Nb", "share": 0.2, "nitrogen": 0}, "what": "one periodic stack of amorphous Zr₀.₈Nb₀.₂O₂.₁ and GaN(0001), with two interfaces", "formula": "Ga120Nb6Zr24H18N120O72", "method": "Quenched from the melt with the learned potential PET-MAD, and partly relaxed in r²SCAN with the channel's inner planes held. The barriers use this stack's line-up, HSE06 edges for the channel, and dielectric-dependent PBE0 edges for the vibrating glass. The channel is two mirrored halves, whose backs are capped with hydrogen and face each other across a gap.", "check_against_measurements": {"summary": "Barriers for holes were compared with 18 photoemission values from three groups, mostly of simple oxides on GaN. A change of insulator within one group's values was 0.63 eV off, against 1.03 eV for predicting no change, but among the metal oxides alone it was hardly better than predicting no change. Barriers for electrons failed the same check (1.6 eV off, no better than no change), and oxynitrides, the interface's own dipole and the other properties are unchecked.", "properties": {"barrier for holes": {"bar": "missed, with an error in a change of 0.63 eV, where 0.5 was allowed and predicting no change gives 1.03", "least_change_taken_as_resolved": "0.65 eV"}}, "failed": {"barrier for electrons": "an error in a change of 1.63 eV, against a bar of 0.50 and 1.60 for predicting no change"}}, "known_limit": "Against 12 measured cases on GaN and SiC, ten of this method's conduction edges were within about 0.8 eV, as often high as low. MgO's was about 3 eV too low, and that of an oxide of Al and Ti 1.5 eV too high. So a change in the barrier for electrons between insulators was no better than predicting none.", "caveats": ["By our own rule, a cell is partly crystallised if its cations' strongest Bragg peak is over half a perfect crystal's. Glassy ones have 0.15 to 0.4 of it, and some lie between.", "The hybrid's gaps of these glasses can miss those of real films by about 2 eV either way. Silica's is 9.9 eV against a measured 8.9 (Afanas'ev and Stesmans, 2000), and MgO's barriers on GaN are 2.3 eV for holes and 0.1 for electrons, against a measured 1.2 and 2.8 (Supardan and colleagues, 2019)."], "against_photoemission": "This very pair wasn't compared. In the check's ZrO₂ on GaN, the insulator's conduction edge over the channel's valence edge is 0.32 eV below one group's measured value, and the barrier for holes is 0.75 eV above one group's measured value. This design may miss by another amount.", "quench_ps": 13.8, "partly_crystallised": false, "strongest_bragg_peak_of_the_cations": 0.397, "barriers_ev": {"electrons": 0.952, "holes": 1.164}, "r2scan_gap_at_one_k_point_ev": 2.347, "largest_force_left_ev_angstrom": 0.046, "structure_from_learned_potential": {"lattice_angstrom": [[9.567, 5.524, 0.0], [-9.567, 5.524, 0.0], [0.0, 0.0, 44.586]], "sites_fractional": [["Ga", 0.0019, 0.4987, 0.6314], ["Ga", 0.1603, 0.8292, 0.6303], ["Ga", 0.9997, 0.9998, 0.6274], ["Ga", 0.1693, 0.3332, 0.6302], ["Ga", 0.3342, 0.6656, 0.6304], ["Ga", 0.3278, 0.1581, 0.6336], ["Ga", 0.5014, 0.5043, 0.6269], ["Ga", 0.6685, 0.833, 0.6311], ["Ga", 0.5005, 0.9995, 0.6304], ["Ga", 0.668, 0.334, 0.6221], ["Ga", 0.8321, 0.6691, 0.6298], ["Ga", 0.8375, 0.1668, 0.6296], ["N", 0.1662, 0.6643, 0.6159], ["N", 0.3319, 0.996, 0.6162], ["N", 0.172, 0.1696, 0.6152], ["N", 0.332, 0.4987, 0.6142], ["N", 0.5013, 0.8334, 0.616], ["N", 0.497, 0.3297, 0.6166], ["N", 0.6688, 0.6699, 0.614], ["N", 0.8309, 0.9996, 0.6146], ["N", 0.669, 0.1668, 0.6148], ["N", 0.836, 0.5018, 0.6153], ["N", 0.9969, 0.831, 0.6138], ["N", 0.0024, 0.3334, 0.6156], ["Ga", 0.1671, 0.6667, 0.572], ["Ga", 0.3327, 0.9994, 0.5722], ["Ga", 0.1681, 0.1678, 0.5716], ["Ga", 0.3321, 0.4999, 0.571], ["Ga", 0.5003, 0.8329, 0.5719], ["Ga", 0.4971, 0.3319, 0.571], ["Ga", 0.6678, 0.6683, 0.5709], ["Ga", 0.8326, 0.9994, 0.5712], ["Ga", 0.6671, 0.1646, 0.5705], ["Ga", 0.836, 0.5024, 0.5707], ["Ga", 0.9998, 0.833, 0.5709], ["Ga", 0.0007, 0.3336, 0.5717], ["N", 0.0, 0.5, 0.5567], ["N", 0.1667, 0.8333, 0.5567], ["N", 0.0, 0.0, 0.5567], ["N", 0.1667, 0.3333, 0.5567], ["N", 0.3333, 0.6667, 0.5567], ["N", 0.3333, 0.1667, 0.5567], ["N", 0.5, 0.5, 0.5567], ["N", 0.6667, 0.8333, 0.5567], ["N", 0.5, 0.0, 0.5567], ["N", 0.6667, 0.3333, 0.5567], ["N", 0.8333, 0.6667, 0.5567], ["N", 0.8333, 0.1667, 0.5567], ["Ga", 0.0, 0.5, 0.5128], ["Ga", 0.1667, 0.8333, 0.5128], ["Ga", 0.0, 0.0, 0.5128], ["Ga", 0.1667, 0.3333, 0.5128], ["Ga", 0.3333, 0.6667, 0.5128], ["Ga", 0.3333, 0.1667, 0.5128], ["Ga", 0.5, 0.5, 0.5128], ["Ga", 0.6667, 0.8333, 0.5128], ["Ga", 0.5, 0.0, 0.5128], ["Ga", 0.6667, 0.3333, 0.5128], ["Ga", 0.8333, 0.6667, 0.5128], ["Ga", 0.8333, 0.1667, 0.5128], ["N", 0.1667, 0.6667, 0.4984], ["N", 0.3333, 1.0, 0.4984], ["N", 0.1667, 0.1667, 0.4984], ["N", 0.3333, 0.5, 0.4984], ["N", 0.5, 0.8333, 0.4984], ["N", 0.5, 0.3333, 0.4984], ["N", 0.6667, 0.6667, 0.4984], ["N", 0.8333, 1.0, 0.4984], ["N", 0.6667, 0.1667, 0.4984], ["N", 0.8333, 0.5, 0.4984], ["N", 0.0, 0.8333, 0.4984], ["N", 1.0, 0.3333, 0.4984], ["Ga", 0.1667, 0.6667, 0.4545], ["Ga", 0.3333, 1.0, 0.4545], ["Ga", 0.1667, 0.1667, 0.4545], ["Ga", 0.3333, 0.5, 0.4545], ["Ga", 0.5, 0.8333, 0.4545], ["Ga", 0.5, 0.3333, 0.4545], ["Ga", 0.6667, 0.6667, 0.4545], ["Ga", 0.8333, 1.0, 0.4545], ["Ga", 0.6667, 0.1667, 0.4545], ["Ga", 0.8333, 0.5, 0.4545], ["Ga", 0.0, 0.8333, 0.4545], ["Ga", 1.0, 0.3333, 0.4545], ["N", 0.0, 0.5, 0.4402], ["N", 0.1667, 0.8333, 0.4402], ["N", 0.0, 0.0, 0.4402], ["N", 0.1667, 0.3333, 0.4402], ["N", 0.3333, 0.6667, 0.4402], ["N", 0.3333, 0.1667, 0.4402], ["N", 0.5, 0.5, 0.4402], ["N", 0.6667, 0.8333, 0.4402], ["N", 0.5, 0.0, 0.4402], ["N", 0.6667, 0.3333, 0.4402], ["N", 0.8333, 0.6667, 0.4402], ["N", 0.8333, 0.1667, 0.4402], ["Ga", 0.0, 0.5, 0.3963], ["Ga", 0.1667, 0.8333, 0.3963], ["Ga", 0.0, 0.0, 0.3963], ["Ga", 0.1667, 0.3333, 0.3963], ["Ga", 0.3333, 0.6667, 0.3963], ["Ga", 0.3333, 0.1667, 0.3963], ["Ga", 0.5, 0.5, 0.3963], ["Ga", 0.6667, 0.8333, 0.3963], ["Ga", 0.5, 0.0, 0.3963], ["Ga", 0.6667, 0.3333, 0.3963], ["Ga", 0.8333, 0.6667, 0.3963], ["Ga", 0.8333, 0.1667, 0.3963], ["N", 0.1667, 0.6667, 0.3819], ["N", 0.3333, 1.0, 0.3819], ["N", 0.1667, 0.1667, 0.3819], ["N", 0.3333, 0.5, 0.3819], ["N", 0.5, 0.8333, 0.3819], ["N", 0.5, 0.3333, 0.3819], ["N", 0.6667, 0.6667, 0.3819], ["N", 0.8333, 1.0, 0.3819], ["N", 0.6667, 0.1667, 0.3819], ["N", 0.8333, 0.5, 0.3819], ["N", 0.0, 0.8333, 0.3819], ["N", 1.0, 0.3333, 0.3819], ["H", 0.3333, 1.0, 0.3591], ["H", 0.1667, 0.1667, 0.3591], ["H", 0.3333, 0.5, 0.3591], ["H", 0.5, 0.8333, 0.3591], ["H", 0.6667, 0.6667, 0.3591], ["H", 0.6667, 0.1667, 0.3591], ["H", 0.8333, 0.5, 0.3591], ["H", 0.0, 0.8333, 0.3591], ["H", 1.0, 0.3333, 0.3591], ["Ga", 0.9969, 0.495, 0.9992], ["Ga", 0.1684, 0.8365, 0.9981], ["Ga", 0.0004, 0.9974, 0.0011], ["Ga", 0.1686, 0.335, 0.0015], ["Ga", 0.3343, 0.6709, 0.9991], ["Ga", 0.3339, 0.1722, 0.999], ["Ga", 0.5011, 0.5054, 0.0017], ["Ga", 0.6689, 0.8316, 0.0011], ["Ga", 0.5056, 0.0019, 0.9983], ["Ga", 0.667, 0.3316, 0.0017], ["Ga", 0.8329, 0.6618, 0.0007], ["Ga", 0.8354, 0.1653, 0.0003], ["N", 0.1636, 0.6661, 0.0128], ["N", 0.3382, 0.0048, 0.0127], ["N", 0.1678, 0.1676, 0.0147], ["N", 0.3326, 0.5045, 0.0148], ["N", 0.5025, 0.8349, 0.014], ["N", 0.5003, 0.3363, 0.0142], ["N", 0.6699, 0.6676, 0.0154], ["N", 0.8347, 0.9988, 0.0148], ["N", 0.6687, 0.1649, 0.0146], ["N", 0.8338, 0.4971, 0.0152], ["N", 0.0003, 0.8289, 0.0143], ["N", 0.0006, 0.332, 0.0147], ["Ga", 0.166, 0.6666, 0.0573], ["Ga", 0.3342, 0.0007, 0.0572], ["Ga", 0.1671, 0.1668, 0.0583], ["Ga", 0.3331, 0.5012, 0.0584], ["Ga", 0.5002, 0.8338, 0.0579], ["Ga", 0.4997, 0.3335, 0.0582], ["Ga", 0.6675, 0.6671, 0.0587], ["Ga", 0.8337, 0.0, 0.0584], ["Ga", 0.6667, 0.1658, 0.0582], ["Ga", 0.8339, 0.4998, 0.0585], ["Ga", 0.0004, 0.8324, 0.058], ["Ga", 0.9999, 0.3334, 0.0582], ["N", 0.0, 0.5, 0.0726], ["N", 0.1667, 0.8333, 0.0726], ["N", 0.0, 0.0, 0.0726], ["N", 0.1667, 0.3333, 0.0726], ["N", 0.3333, 0.6667, 0.0726], ["N", 0.3333, 0.1667, 0.0726], ["N", 0.5, 0.5, 0.0726], ["N", 0.6667, 0.8333, 0.0726], ["N", 0.5, 0.0, 0.0726], ["N", 0.6667, 0.3333, 0.0726], ["N", 0.8333, 0.6667, 0.0726], ["N", 0.8333, 0.1667, 0.0726], ["Ga", 0.0, 0.5, 0.1165], ["Ga", 0.1667, 0.8333, 0.1165], ["Ga", 0.0, 0.0, 0.1165], ["Ga", 0.1667, 0.3333, 0.1165], ["Ga", 0.3333, 0.6667, 0.1165], ["Ga", 0.3333, 0.1667, 0.1165], ["Ga", 0.5, 0.5, 0.1165], ["Ga", 0.6667, 0.8333, 0.1165], ["Ga", 0.5, 0.0, 0.1165], ["Ga", 0.6667, 0.3333, 0.1165], ["Ga", 0.8333, 0.6667, 0.1165], ["Ga", 0.8333, 0.1667, 0.1165], ["N", 0.1667, 0.6667, 0.1309], ["N", 0.3333, 1.0, 0.1309], ["N", 0.1667, 0.1667, 0.1309], ["N", 0.3333, 0.5, 0.1309], ["N", 0.5, 0.8333, 0.1309], ["N", 0.5, 0.3333, 0.1309], ["N", 0.6667, 0.6667, 0.1309], ["N", 0.8333, 1.0, 0.1309], ["N", 0.6667, 0.1667, 0.1309], ["N", 0.8333, 0.5, 0.1309], ["N", 0.0, 0.8333, 0.1309], ["N", 1.0, 0.3333, 0.1309], ["Ga", 0.1667, 0.6667, 0.1748], ["Ga", 0.3333, 1.0, 0.1748], ["Ga", 0.1667, 0.1667, 0.1748], ["Ga", 0.3333, 0.5, 0.1748], ["Ga", 0.5, 0.8333, 0.1748], ["Ga", 0.5, 0.3333, 0.1748], ["Ga", 0.6667, 0.6667, 0.1748], ["Ga", 0.8333, 1.0, 0.1748], ["Ga", 0.6667, 0.1667, 0.1748], ["Ga", 0.8333, 0.5, 0.1748], ["Ga", 0.0, 0.8333, 0.1748], ["Ga", 1.0, 0.3333, 0.1748], ["N", 0.0, 0.5, 0.1891], ["N", 0.1667, 0.8333, 0.1891], ["N", 0.0, 0.0, 0.1891], ["N", 0.1667, 0.3333, 0.1891], ["N", 0.3333, 0.6667, 0.1891], ["N", 0.3333, 0.1667, 0.1891], ["N", 0.5, 0.5, 0.1891], ["N", 0.6667, 0.8333, 0.1891], ["N", 0.5, 0.0, 0.1891], ["N", 0.6667, 0.3333, 0.1891], ["N", 0.8333, 0.6667, 0.1891], ["N", 0.8333, 0.1667, 0.1891], ["Ga", 0.0, 0.5, 0.233], ["Ga", 0.1667, 0.8333, 0.233], ["Ga", 0.0, 0.0, 0.233], ["Ga", 0.1667, 0.3333, 0.233], ["Ga", 0.3333, 0.6667, 0.233], ["Ga", 0.3333, 0.1667, 0.233], ["Ga", 0.5, 0.5, 0.233], ["Ga", 0.6667, 0.8333, 0.233], ["Ga", 0.5, 0.0, 0.233], ["Ga", 0.6667, 0.3333, 0.233], ["Ga", 0.8333, 0.6667, 0.233], ["Ga", 0.8333, 0.1667, 0.233], ["N", 0.1667, 0.6667, 0.2474], ["N", 0.3333, 1.0, 0.2474], ["N", 0.1667, 0.1667, 0.2474], ["N", 0.3333, 0.5, 0.2474], ["N", 0.5, 0.8333, 0.2474], ["N", 0.5, 0.3333, 0.2474], ["N", 0.6667, 0.6667, 0.2474], ["N", 0.8333, 1.0, 0.2474], ["N", 0.6667, 0.1667, 0.2474], ["N", 0.8333, 0.5, 0.2474], ["N", 0.0, 0.8333, 0.2474], ["N", 1.0, 0.3333, 0.2474], ["H", 0.3333, 1.0, 0.2702], ["H", 0.1667, 0.1667, 0.2702], ["H", 0.3333, 0.5, 0.2702], ["H", 0.5, 0.8333, 0.2702], ["H", 0.6667, 0.6667, 0.2702], ["H", 0.6667, 0.1667, 0.2702], ["H", 0.8333, 0.5, 0.2702], ["H", 0.0, 0.8333, 0.2702], ["H", 1.0, 0.3333, 0.2702], ["O", 0.4927, 0.5964, 0.9053], ["Zr", 0.956, 0.5444, 0.813], ["Zr", 0.6437, 0.4555, 0.8267], ["O", 0.6601, 0.3086, 0.9606], ["O", 0.9947, 0.4167, 0.8452], ["O", 0.5051, 0.5343, 0.667], ["Zr", 0.1076, 0.0297, 0.7038], ["O", 0.1351, 0.1041, 0.8533], ["O", 0.1999, 0.8753, 0.9569], ["Zr", 0.6842, 0.9794, 0.9319], ["O", 0.6808, 0.2712, 0.904], ["O", 0.802, 0.6424, 0.6707], ["O", 0.6034, 0.7221, 0.7791], ["O", 0.771, 0.4316, 0.8518], ["Zr", 0.1584, 0.0275, 0.9305], ["O", 0.8436, 0.1498, 0.9587], ["O", 0.0132, 0.0168, 0.6669], ["O", 0.8187, 0.6208, 0.9024], ["Zr", 0.9778, 0.6774, 0.6999], ["O", 0.1842, 0.4766, 0.725], ["Zr", 0.6441, 0.6263, 0.7001], ["O", 0.0568, 0.6798, 0.7804], ["Zr", 0.9335, 0.0293, 0.8792], ["O", 0.3359, 0.6455, 0.6713], ["O", 0.492, 0.5455, 0.9618], ["O", 0.9499, 0.419, 0.9028], ["O", 0.3417, 0.6658, 0.8586], ["O", 0.9053, 0.1523, 0.8469], ["Nb", 0.2921, 0.2682, 0.8572], ["Zr", 0.9379, 0.7364, 0.8686], ["O", 0.7405, 0.8528, 0.9026], ["O", 0.0233, 0.9854, 0.9613], ["O", 0.8418, 0.1719, 0.6715], ["O", 0.339, 0.7054, 0.7657], ["O", 0.1773, 0.3556, 0.6729], ["O", 0.0802, 0.1957, 0.7822], ["O", 0.8829, 0.8675, 0.8504], ["O", 0.6827, 0.8286, 0.959], ["O", 0.9798, 0.4789, 0.6727], ["O", 0.2629, 0.0311, 0.7295], ["Zr", 0.7423, 0.7796, 0.8138], ["Zr", 0.5312, 0.736, 0.8717], ["O", 0.8281, 0.1311, 0.9014], ["Zr", 0.7499, 0.3843, 0.7439], ["O", 0.5969, 0.6092, 0.8425], ["Zr", 0.8098, 0.2708, 0.8687], ["Zr", 0.9916, 0.3353, 0.7002], ["O", 0.6524, 0.1392, 0.8418], ["O", 0.3497, 0.0267, 0.9146], ["O", 0.5802, 0.4344, 0.9244], ["Zr", 0.1534, 0.5572, 0.8755], ["O", 0.5029, 0.8685, 0.9056], ["Zr", 0.903, 0.1063, 0.7561], ["Nb", 0.53, 0.8084, 0.7529], ["O", 0.3201, 0.1267, 0.6744], ["Zr", 0.8094, 0.4595, 0.9314], ["O", 0.6528, 0.8786, 0.8397], ["Zr", 0.6855, 0.0026, 0.6964], ["Nb", 0.3325, 0.8424, 0.9305], ["O", 0.7429, 0.4221, 0.7896], ["Zr", 0.0525, 0.2981, 0.813], ["O", 0.5336, 0.0255, 0.6711], ["Nb", 0.7067, 0.0472, 0.8136], ["O", 0.8364, 0.6553, 0.8202], ["O", 0.3371, 0.2061, 0.9566], ["O", 0.954, 0.4834, 0.7301], ["O", 0.1111, 0.8007, 0.6696], ["O", 0.3334, 0.7187, 0.959], ["O", 0.7496, 0.5487, 0.7255], ["O", 0.9604, 0.4522, 0.9584], ["Zr", 0.4259, 0.0719, 0.7074], ["O", 0.5729, 0.9623, 0.7854], ["O", 0.5061, 0.6974, 0.7186], ["O", 0.825, 0.2129, 0.729], ["O", 0.0708, 0.4651, 0.7899], ["O", 0.1957, 0.7147, 0.9053], ["O", 0.0369, 0.9037, 0.8966], ["O", 0.9689, 0.8363, 0.718], ["O", 0.4499, 0.4591, 0.7172], ["Zr", 0.6749, 0.66, 0.9312], ["O", 0.3453, 0.2698, 0.8986], ["O", 0.8454, 0.2087, 0.7914], ["O", 0.1999, 0.4417, 0.9061], ["O", 0.0612, 0.6705, 0.8507], ["O", 0.6813, 0.8423, 0.6731], ["O", 0.7372, 0.9323, 0.7354], ["O", 0.0331, 0.1576, 0.7206], ["O", 0.8275, 0.9695, 0.7948], ["O", 0.516, 0.9523, 0.7258], ["Nb", 0.3312, 0.5071, 0.6969], ["O", 0.0672, 0.153, 0.913], ["O", 0.5807, 0.2455, 0.7244], ["Zr", 0.0081, 0.2988, 0.9308], ["Zr", 0.3526, 0.4189, 0.9299], ["O", 0.8012, 0.6191, 0.9599], ["O", 0.2272, 0.3825, 0.8431], ["O", 0.177, 0.3511, 0.9597], ["Nb", 0.1486, 0.6174, 0.7535], ["Zr", 0.5056, 0.225, 0.927], ["O", 0.5281, 0.0045, 0.9558], ["O", 0.1661, 0.7328, 0.7234], ["O", 0.4457, 0.2941, 0.8344]]}, "structure_after_r2scan": {"lattice_angstrom": [[9.567, 5.524, 0.0], [-9.567, 5.524, 0.0], [0.0, 0.0, 44.586]], "sites_fractional": [["Ga", 0.0011, 0.499, 0.631], ["Ga", 0.1589, 0.8283, 0.6303], ["Ga", 0.999, 0.9998, 0.6274], ["Ga", 0.1688, 0.3337, 0.6302], ["Ga", 0.3342, 0.6657, 0.6304], ["Ga", 0.3269, 0.1572, 0.6335], ["Ga", 0.5007, 0.5042, 0.6271], ["Ga", 0.6679, 0.834, 0.6303], ["Ga", 0.4994, 0.9997, 0.63], ["Ga", 0.6676, 0.334, 0.6225], ["Ga", 0.8311, 0.6686, 0.6298], ["Ga", 0.8369, 0.1673, 0.6295], ["N", 0.1663, 0.6643, 0.6158], ["N", 0.3304, 0.9954, 0.6161], ["N", 0.1714, 0.1697, 0.6153], ["N", 0.3317, 0.499, 0.6142], ["N", 0.5002, 0.8336, 0.6157], ["N", 0.4963, 0.3295, 0.6166], ["N", 0.6679, 0.6697, 0.614], ["N", 0.8312, 0.0008, 0.6143], ["N", 0.6685, 0.167, 0.6148], ["N", 0.8354, 0.5017, 0.6151], ["N", 0.9961, 0.8309, 0.6139], ["N", 0.002, 0.3336, 0.6155], ["Ga", 0.1671, 0.6667, 0.572], ["Ga", 0.3324, 0.9991, 0.5721], ["Ga", 0.168, 0.1679, 0.5717], ["Ga", 0.332, 0.4999, 0.5711], ["Ga", 0.5, 0.8329, 0.5718], ["Ga", 0.497, 0.332, 0.5712], ["Ga", 0.6678, 0.6684, 0.5709], ["Ga", 0.8327, 0.9997, 0.5711], ["Ga", 0.667, 0.1648, 0.5706], ["Ga", 0.8359, 0.5024, 0.5708], ["Ga", 0.9997, 0.833, 0.5709], ["Ga", 0.0008, 0.3336, 0.5717], ["N", 0.0, 0.5, 0.5567], ["N", 0.1667, 0.8333, 0.5567], ["N", 0.0, 0.0, 0.5567], ["N", 0.1667, 0.3333, 0.5567], ["N", 0.3333, 0.6667, 0.5567], ["N", 0.3333, 0.1667, 0.5567], ["N", 0.5, 0.5, 0.5567], ["N", 0.6667, 0.8333, 0.5567], ["N", 0.5, 0.0, 0.5567], ["N", 0.6667, 0.3333, 0.5567], ["N", 0.8333, 0.6667, 0.5567], ["N", 0.8333, 0.1667, 0.5567], ["Ga", 0.0, 0.5, 0.5128], ["Ga", 0.1667, 0.8333, 0.5128], ["Ga", 0.0, 0.0, 0.5128], ["Ga", 0.1667, 0.3333, 0.5128], ["Ga", 0.3333, 0.6667, 0.5128], ["Ga", 0.3333, 0.1667, 0.5128], ["Ga", 0.5, 0.5, 0.5128], ["Ga", 0.6667, 0.8333, 0.5128], ["Ga", 0.5, 0.0, 0.5128], ["Ga", 0.6667, 0.3333, 0.5128], ["Ga", 0.8333, 0.6667, 0.5128], ["Ga", 0.8333, 0.1667, 0.5128], ["N", 0.1667, 0.6667, 0.4984], ["N", 0.3333, 1.0, 0.4984], ["N", 0.1667, 0.1667, 0.4984], ["N", 0.3333, 0.5, 0.4984], ["N", 0.5, 0.8333, 0.4984], ["N", 0.5, 0.3333, 0.4984], ["N", 0.6667, 0.6667, 0.4984], ["N", 0.8333, 1.0, 0.4984], ["N", 0.6667, 0.1667, 0.4984], ["N", 0.8333, 0.5, 0.4984], ["N", 0.0, 0.8333, 0.4984], ["N", 1.0, 0.3333, 0.4984], ["Ga", 0.1667, 0.6667, 0.4545], ["Ga", 0.3333, 1.0, 0.4545], ["Ga", 0.1667, 0.1667, 0.4545], ["Ga", 0.3333, 0.5, 0.4545], ["Ga", 0.5, 0.8333, 0.4545], ["Ga", 0.5, 0.3333, 0.4545], ["Ga", 0.6667, 0.6667, 0.4545], ["Ga", 0.8333, 1.0, 0.4545], ["Ga", 0.6667, 0.1667, 0.4545], ["Ga", 0.8333, 0.5, 0.4545], ["Ga", 0.0, 0.8333, 0.4545], ["Ga", 1.0, 0.3333, 0.4545], ["N", 0.0, 0.5, 0.4402], ["N", 0.1667, 0.8333, 0.4402], ["N", 0.0, 0.0, 0.4402], ["N", 0.1667, 0.3333, 0.4402], ["N", 0.3333, 0.6667, 0.4402], ["N", 0.3333, 0.1667, 0.4402], ["N", 0.5, 0.5, 0.4402], ["N", 0.6667, 0.8333, 0.4402], ["N", 0.5, 0.0, 0.4402], ["N", 0.6667, 0.3333, 0.4402], ["N", 0.8333, 0.6667, 0.4402], ["N", 0.8333, 0.1667, 0.4402], ["Ga", 0.0, 0.5, 0.3963], ["Ga", 0.1667, 0.8333, 0.3963], ["Ga", 0.0, 0.0, 0.3963], ["Ga", 0.1667, 0.3333, 0.3963], ["Ga", 0.3333, 0.6667, 0.3963], ["Ga", 0.3333, 0.1667, 0.3963], ["Ga", 0.5, 0.5, 0.3963], ["Ga", 0.6667, 0.8333, 0.3963], ["Ga", 0.5, 0.0, 0.3963], ["Ga", 0.6667, 0.3333, 0.3963], ["Ga", 0.8333, 0.6667, 0.3963], ["Ga", 0.8333, 0.1667, 0.3963], ["N", 0.1667, 0.6667, 0.3819], ["N", 0.3333, 1.0, 0.3819], ["N", 0.1667, 0.1667, 0.3819], ["N", 0.3333, 0.5, 0.3819], ["N", 0.5, 0.8333, 0.3819], ["N", 0.5, 0.3333, 0.3819], ["N", 0.6667, 0.6667, 0.3819], ["N", 0.8333, 1.0, 0.3819], ["N", 0.6667, 0.1667, 0.3819], ["N", 0.8333, 0.5, 0.3819], ["N", 0.0, 0.8333, 0.3819], ["N", 1.0, 0.3333, 0.3819], ["H", 0.3333, 1.0, 0.3591], ["H", 0.1667, 0.1667, 0.3591], ["H", 0.3333, 0.5, 0.3591], ["H", 0.5, 0.8333, 0.3591], ["H", 0.6667, 0.6667, 0.3591], ["H", 0.6667, 0.1667, 0.3591], ["H", 0.8333, 0.5, 0.3591], ["H", 0.0, 0.8333, 0.3591], ["H", 1.0, 0.3333, 0.3591], ["Ga", 0.9954, 0.4949, 0.999], ["Ga", 0.1675, 0.8371, 0.9979], ["Ga", 0.9997, 0.9976, 0.001], ["Ga", 0.1676, 0.3354, 0.0012], ["Ga", 0.3331, 0.6714, 0.9987], ["Ga", 0.3331, 0.1731, 0.9989], ["Ga", 0.5, 0.506, 0.0016], ["Ga", 0.6678, 0.8321, 0.0008], ["Ga", 0.5044, 0.0022, 0.9982], ["Ga", 0.6656, 0.3318, 0.0015], ["Ga", 0.8316, 0.6619, 0.0005], ["Ga", 0.8345, 0.1653, 0.0002], ["N", 0.1627, 0.6666, 0.0126], ["N", 0.3372, 0.0053, 0.0126], ["N", 0.1669, 0.1681, 0.0146], ["N", 0.3317, 0.505, 0.0147], ["N", 0.5013, 0.8351, 0.0139], ["N", 0.4996, 0.337, 0.0141], ["N", 0.669, 0.6682, 0.0153], ["N", 0.8339, 0.999, 0.0147], ["N", 0.668, 0.1654, 0.0145], ["N", 0.8325, 0.4972, 0.015], ["N", 0.9996, 0.8291, 0.0142], ["N", 0.9996, 0.3322, 0.0145], ["Ga", 0.1658, 0.6667, 0.0572], ["Ga", 0.3342, 0.0009, 0.0572], ["Ga", 0.167, 0.167, 0.0583], ["Ga", 0.3329, 0.5012, 0.0583], ["Ga", 0.5001, 0.8337, 0.0578], ["Ga", 0.4996, 0.3336, 0.0582], ["Ga", 0.6675, 0.6672, 0.0587], ["Ga", 0.8335, 1.0, 0.0583], ["Ga", 0.6666, 0.1658, 0.0581], ["Ga", 0.8337, 0.4999, 0.0584], ["Ga", 0.0002, 0.8323, 0.0579], ["Ga", 0.9998, 0.3333, 0.0582], ["N", 0.0, 0.5, 0.0726], ["N", 0.1667, 0.8333, 0.0726], ["N", 0.0, 0.0, 0.0726], ["N", 0.1667, 0.3333, 0.0726], ["N", 0.3333, 0.6667, 0.0726], ["N", 0.3333, 0.1667, 0.0726], ["N", 0.5, 0.5, 0.0726], ["N", 0.6667, 0.8333, 0.0726], ["N", 0.5, 0.0, 0.0726], ["N", 0.6667, 0.3333, 0.0726], ["N", 0.8333, 0.6667, 0.0726], ["N", 0.8333, 0.1667, 0.0726], ["Ga", 0.0, 0.5, 0.1165], ["Ga", 0.1667, 0.8333, 0.1165], ["Ga", 0.0, 0.0, 0.1165], ["Ga", 0.1667, 0.3333, 0.1165], ["Ga", 0.3333, 0.6667, 0.1165], ["Ga", 0.3333, 0.1667, 0.1165], ["Ga", 0.5, 0.5, 0.1165], ["Ga", 0.6667, 0.8333, 0.1165], ["Ga", 0.5, 0.0, 0.1165], ["Ga", 0.6667, 0.3333, 0.1165], ["Ga", 0.8333, 0.6667, 0.1165], ["Ga", 0.8333, 0.1667, 0.1165], ["N", 0.1667, 0.6667, 0.1309], ["N", 0.3333, 1.0, 0.1309], ["N", 0.1667, 0.1667, 0.1309], ["N", 0.3333, 0.5, 0.1309], ["N", 0.5, 0.8333, 0.1309], ["N", 0.5, 0.3333, 0.1309], ["N", 0.6667, 0.6667, 0.1309], ["N", 0.8333, 1.0, 0.1309], ["N", 0.6667, 0.1667, 0.1309], ["N", 0.8333, 0.5, 0.1309], ["N", 0.0, 0.8333, 0.1309], ["N", 1.0, 0.3333, 0.1309], ["Ga", 0.1667, 0.6667, 0.1748], ["Ga", 0.3333, 1.0, 0.1748], ["Ga", 0.1667, 0.1667, 0.1748], ["Ga", 0.3333, 0.5, 0.1748], ["Ga", 0.5, 0.8333, 0.1748], ["Ga", 0.5, 0.3333, 0.1748], ["Ga", 0.6667, 0.6667, 0.1748], ["Ga", 0.8333, 1.0, 0.1748], ["Ga", 0.6667, 0.1667, 0.1748], ["Ga", 0.8333, 0.5, 0.1748], ["Ga", 0.0, 0.8333, 0.1748], ["Ga", 1.0, 0.3333, 0.1748], ["N", 0.0, 0.5, 0.1891], ["N", 0.1667, 0.8333, 0.1891], ["N", 0.0, 0.0, 0.1891], ["N", 0.1667, 0.3333, 0.1891], ["N", 0.3333, 0.6667, 0.1891], ["N", 0.3333, 0.1667, 0.1891], ["N", 0.5, 0.5, 0.1891], ["N", 0.6667, 0.8333, 0.1891], ["N", 0.5, 0.0, 0.1891], ["N", 0.6667, 0.3333, 0.1891], ["N", 0.8333, 0.6667, 0.1891], ["N", 0.8333, 0.1667, 0.1891], ["Ga", 0.0, 0.5, 0.233], ["Ga", 0.1667, 0.8333, 0.233], ["Ga", 0.0, 0.0, 0.233], ["Ga", 0.1667, 0.3333, 0.233], ["Ga", 0.3333, 0.6667, 0.233], ["Ga", 0.3333, 0.1667, 0.233], ["Ga", 0.5, 0.5, 0.233], ["Ga", 0.6667, 0.8333, 0.233], ["Ga", 0.5, 0.0, 0.233], ["Ga", 0.6667, 0.3333, 0.233], ["Ga", 0.8333, 0.6667, 0.233], ["Ga", 0.8333, 0.1667, 0.233], ["N", 0.1667, 0.6667, 0.2474], ["N", 0.3333, 1.0, 0.2474], ["N", 0.1667, 0.1667, 0.2474], ["N", 0.3333, 0.5, 0.2474], ["N", 0.5, 0.8333, 0.2474], ["N", 0.5, 0.3333, 0.2474], ["N", 0.6667, 0.6667, 0.2474], ["N", 0.8333, 1.0, 0.2474], ["N", 0.6667, 0.1667, 0.2474], ["N", 0.8333, 0.5, 0.2474], ["N", 0.0, 0.8333, 0.2474], ["N", 1.0, 0.3333, 0.2474], ["H", 0.3333, 1.0, 0.2702], ["H", 0.1667, 0.1667, 0.2702], ["H", 0.3333, 0.5, 0.2702], ["H", 0.5, 0.8333, 0.2702], ["H", 0.6667, 0.6667, 0.2702], ["H", 0.6667, 0.1667, 0.2702], ["H", 0.8333, 0.5, 0.2702], ["H", 0.0, 0.8333, 0.2702], ["H", 1.0, 0.3333, 0.2702], ["O", 0.4884, 0.5994, 0.9055], ["Zr", 0.9515, 0.5491, 0.8123], ["Zr", 0.6372, 0.4562, 0.8262], ["O", 0.6558, 0.3112, 0.9605], ["O", 0.9867, 0.4184, 0.8446], ["O", 0.5023, 0.531, 0.6672], ["Zr", 0.1002, 0.0256, 0.7039], ["O", 0.1283, 0.1084, 0.8526], ["O", 0.1965, 0.8752, 0.9567], ["Zr", 0.6812, 0.981, 0.9317], ["O", 0.6769, 0.2733, 0.9041], ["O", 0.7981, 0.6375, 0.6704], ["O", 0.6042, 0.7232, 0.7784], ["O", 0.7606, 0.4311, 0.852], ["Zr", 0.1547, 0.0296, 0.9304], ["O", 0.8411, 0.1498, 0.9586], ["O", 0.007, 0.0127, 0.6668], ["O", 0.8159, 0.6243, 0.9027], ["Zr", 0.9732, 0.6719, 0.7], ["O", 0.1822, 0.4771, 0.7244], ["Zr", 0.6412, 0.6157, 0.7011], ["O", 0.0598, 0.686, 0.7807], ["Zr", 0.9283, 0.0317, 0.8788], ["O", 0.3365, 0.6456, 0.6711], ["O", 0.4908, 0.5458, 0.9617], ["O", 0.9458, 0.4211, 0.9025], ["O", 0.3368, 0.6672, 0.8586], ["O", 0.8976, 0.1531, 0.8463], ["Nb", 0.2856, 0.2717, 0.8572], ["Zr", 0.9352, 0.7406, 0.8688], ["O", 0.7354, 0.8545, 0.9022], ["O", 0.0196, 0.987, 0.9611], ["O", 0.8399, 0.1734, 0.6714], ["O", 0.3372, 0.7006, 0.7646], ["O", 0.175, 0.3558, 0.6728], ["O", 0.0753, 0.2023, 0.7817], ["O", 0.8785, 0.8693, 0.8502], ["O", 0.6794, 0.8297, 0.9588], ["O", 0.9783, 0.4786, 0.6722], ["O", 0.2567, 0.0295, 0.7294], ["Zr", 0.7383, 0.7813, 0.8135], ["Zr", 0.5266, 0.7377, 0.8715], ["O", 0.8231, 0.1331, 0.9011], ["Zr", 0.7486, 0.3735, 0.7444], ["O", 0.593, 0.6124, 0.8425], ["Zr", 0.8027, 0.2728, 0.8686], ["Zr", 0.9919, 0.3384, 0.7], ["O", 0.6461, 0.1407, 0.8415], ["O", 0.3468, 0.0282, 0.9148], ["O", 0.5769, 0.4365, 0.9236], ["Zr", 0.1478, 0.5583, 0.8752], ["O", 0.4987, 0.8712, 0.9054], ["Zr", 0.8984, 0.1085, 0.7563], ["Nb", 0.5281, 0.8076, 0.7523], ["O", 0.3146, 0.122, 0.6742], ["Zr", 0.8059, 0.4617, 0.9312], ["O", 0.646, 0.8792, 0.8392], ["Zr", 0.6818, 0.0018, 0.6953], ["Nb", 0.3301, 0.8438, 0.9306], ["O", 0.7419, 0.4234, 0.7893], ["Zr", 0.0457, 0.3004, 0.8132], ["O", 0.5309, 0.0269, 0.6706], ["Nb", 0.699, 0.0479, 0.8134], ["O", 0.8306, 0.6561, 0.8195], ["O", 0.3341, 0.2063, 0.9567], ["O", 0.9544, 0.4875, 0.7296], ["O", 0.1059, 0.7948, 0.6693], ["O", 0.3308, 0.7178, 0.9586], ["O", 0.7465, 0.5377, 0.7247], ["O", 0.9563, 0.4519, 0.9583], ["Zr", 0.4193, 0.0672, 0.7075], ["O", 0.5666, 0.9603, 0.7849], ["O", 0.5093, 0.6946, 0.7184], ["O", 0.8257, 0.2213, 0.7295], ["O", 0.0597, 0.4636, 0.7889], ["O", 0.1942, 0.717, 0.905], ["O", 0.0352, 0.907, 0.8963], ["O", 0.9614, 0.8309, 0.7174], ["O", 0.4459, 0.4527, 0.7172], ["Zr", 0.6718, 0.6616, 0.931], ["O", 0.3393, 0.271, 0.8987], ["O", 0.8363, 0.2083, 0.7909], ["O", 0.1941, 0.4408, 0.9056], ["O", 0.0549, 0.6714, 0.8505], ["O", 0.6775, 0.8472, 0.6718], ["O", 0.7326, 0.9366, 0.735], ["O", 0.025, 0.154, 0.7203], ["O", 0.8232, 0.972, 0.7947], ["O", 0.5075, 0.9447, 0.7248], ["Nb", 0.3314, 0.5072, 0.6969], ["O", 0.0617, 0.1533, 0.9128], ["O", 0.5769, 0.2391, 0.7248], ["Zr", 0.0042, 0.3008, 0.9306], ["Zr", 0.3497, 0.4218, 0.9298], ["O", 0.7988, 0.6208, 0.9598], ["O", 0.2203, 0.3859, 0.8428], ["O", 0.1742, 0.353, 0.9595], ["Nb", 0.146, 0.6181, 0.7534], ["Zr", 0.5014, 0.2271, 0.9271], ["O", 0.5251, 0.0044, 0.9558], ["O", 0.1647, 0.7334, 0.7233], ["O", 0.4373, 0.2991, 0.8339]]}, "definitions": "The barrier for holes is the channel's valence edge less the insulator's, and that for electrons is the insulator's conduction edge less the channel's. By our own rule, the glass's valence edge passes over one filled level for every 20 anions, which in oxides usually puts it 0.2 to 0.7 eV under the highest, and with nitrogen can put it further. Its conduction edge passes over up to as many empty levels that are spread over fewer than ten atoms.", "run_times": ["r²SCAN and HSE06 on the channel's crystal (4 atoms): 11 s on 16 vCPUs (Intel Xeon).", "melt, quench and vibrations of the glass with PET-MAD, 6 runs (93 atoms): 754 to 887 s each on 4 vCPUs (Intel Xeon).", "r²SCAN relaxation of the glass in the DFT code, 6 runs (93 atoms): 118 to 529 s each on 16 vCPUs (AMD EPYC, Intel Xeon).", "levels of the glass in the DFT code, once with HSE06 and twice with dielectric-dependent PBE0, 6 runs (93 atoms): 171 to 803 s each on 16 vCPUs (AMD EPYC, Intel Xeon).", "melt and quench of the insulator on the channel with PET-MAD, 10 runs (270 atoms): 630 to 1,645 s each on 16 vCPUs (AMD EPYC, Intel Xeon).", "r²SCAN relaxation of the stack in the DFT code, 10 runs (360 atoms): 341 to 605 s each on 16 vCPUs (AMD EPYC, Intel Xeon)."]}